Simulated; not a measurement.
{"formula": "Rb2SbF5", "space_group": "Cmcm", "property": "orbital make-up of the electronic states", "method": {"name": "r²SCAN, with Löwdin's projections of the states", "program": "our DFT code", "known_error": "In our tests on 61 crystals, our DFT code and VASP agreed within 0.05 eV on a centre and 1 point on a share nine times in ten, but another choice of orbitals often changes a share by 10 to 60% of itself, and typically moves a centre by 0.1 eV, or by 0.3 for an early metal's d and 0.7 for a metal's p."}, "notes": ["Our DFT code projects the states on free atoms' orbitals, made orthogonal by Löwdin's method, and our own script averages over energy, so counts and shares are approximate.", "A shell's centre is the mean energy of the middle 80% of its filled states, over all its element's atoms, and its marks are the means around their 10% and 90% points. Its count includes its share of the bonds, so a formally empty shell has one too.", "What a shell has below the lowest energy that is counted, as in the 2s bands of N, O and F, is left out, so its count can be short.", "Energies are from the valence-band top, and states are counted down to −12 eV, or −17 for Rb 4p and Sb 5s. A shell may have gaps between its marks, so its centre is a mean and needn't be a level. Weight in a distant band can pull a mark far out, and the centre too.", "The shares of the highest filled and the lowest empty state are means over any states that are degenerate with them. Those within 0.3 eV can differ, since a flatter band nearby can outweigh that state.", "The rest of the states lies in shells that aren't named, such as most elements' outer s, or in no orbital, as between the atoms. Most metals' empty p shells aren't projected on, so their neighbours' counts and shares take in part of that weight.", "These states are calculated without spin–orbit coupling, which would split Rb 4p and Sb 5p.", "The remaining notes are on the crystal's structure and ground state.", "The gap of a halide in r²SCAN is typically 25 to 35% too narrow, by our tests."], "structure": {"cell": {"a": 6.403, "b": 13.658, "c": 6.821}, "sites": [["Rb", "4c", 0, 0.0572, 0.25], ["Rb", "4c", 0, 0.7415, 0.25], ["Sb", "4c", 0, 0.411, 0.25], ["F", "4c", 0, 0.2673, 0.25], ["F", "16h", 0.2317, 0.3829, 0.0417]], "relaxed_in": "r²SCAN", "starting_structure": "a calculated one from the Materials Cloud three-dimensional crystals database, as copied in the data set Massive Atomic Diversity"}, "values": {"filled_shells": {"Rb 4p": {"electrons_per_atom": 6.0, "centre_eV": -8.69, "lower_mark_eV": -9.1, "upper_mark_eV": -8.3}, "Sb 5s": {"electrons_per_atom": 1.6, "centre_eV": -5.14, "lower_mark_eV": -8.5, "upper_mark_eV": -0.1}, "Sb 5p": {"electrons_per_atom": 1.3, "centre_eV": -3.65, "lower_mark_eV": -4.9, "upper_mark_eV": -0.1}, "F 2p": {"electrons_per_atom": 5.7, "centre_eV": -3.17, "lower_mark_eV": -5.1, "upper_mark_eV": -2.2}}, "shares_within_0.3_eV_of_the_valence_band_top_percent": {"F 2p": 49, "Sb 5s": 29, "Sb 5p": 16, "the rest": 5}, "shares_within_0.3_eV_of_the_conduction_band_bottom_percent": {"Sb 5p": 54, "F 2p": 15, "Sb 5s": 3, "the rest": 28}, "shares_of_the_highest_filled_state_percent": {"F 2p": 46, "Sb 5s": 34, "Sb 5p": 18, "the rest": 2}, "shares_of_the_lowest_empty_state_percent": {"Sb 5p": 48, "F 2p": 14, "Sb 5s": 4, "the rest": 35}}, "ground_state": {"method": "r²SCAN", "program": "our DFT code", "energy_above_hull_meV_per_atom": 0, "magnetic_order": "none"}, "notes_on_the_results": {"notes": ["The highest energy at which Rb 4p holds most of the states is −8.45 eV, and the next band begins 0.30 eV above that."]}, "run_times": {"this_property": ["Our DFT code, r²SCAN single point with density of states (16 atoms, 100 k-points, 800-point k-mesh for the density of states): 29 s on 16 vCPUs (AMD EPYC)."]}}